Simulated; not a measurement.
{"formula": "CsZnPdF5", "space_group": "Imma", "property": "electric field gradients and quadrupole couplings", "method": {"name": "r²SCAN", "program": "dft", "known_error": "In our tests on 74 crystals, 83 quadrupole couplings of various elements lay typically 10% from the measured ones, and within 25% four times in five, though small ones can be far off."}, "notes": ["The gradients are for atoms at rest. Vzz is the tensor's principal value of largest size. A coupling is the size of eQVzz/h, for the isotope's tabulated quadrupole moment Q (Stone, IAEA, INDC(NDS)-0833, 2021). A site's number counts its element's sites in the structure's order."], "caution": "The crystal's structure or ground state is in some doubt; see the notes after the results.", "structure": {"cell": {"a": 6.498, "b": 7.574, "c": 10.629}, "sites": [["Cs", "4e", 0, 0.25, 0.6155], ["Zn", "4a", 0, 0, 0], ["Pd", "4c", 0.25, 0.25, 0.25], ["F", "4e", 0, 0.25, 0.9318], ["F", "16j", 0.2311, 0.065, 0.12]], "relaxed_in": "r²SCAN", "starting_structure": "a calculated one, made by putting other elements into a structure from the Materials Project or the Crystallography Open Database and relaxing it with the learned potential PET-OMat"}, "values": {"sites": {"Cs": {"Vzz_1e21_V_per_m2": 8.55, "asymmetry": 0.42, "isotope": "133Cs", "quadrupole_coupling_size_MHz": 0.709, "highest_NQR_line_MHz": 0.149}, "Zn": {"Vzz_1e21_V_per_m2": -1.85, "asymmetry": 0.34, "Vzz_axis": "towards a neighbouring F", "isotope": "67Zn", "quadrupole_coupling_size_MHz": 5.46, "highest_NQR_line_MHz": 1.6}, "Pd": {"Vzz_1e21_V_per_m2": null}, "F1": {"Vzz_1e21_V_per_m2": 9.03, "asymmetry": 0.26}, "F2": {"Vzz_1e21_V_per_m2": 14.6, "asymmetry": 0.31}}}, "ground_state": {"method": "r²SCAN", "program": "dft", "energy_above_hull_meV_per_atom": 0, "magnetic_order": "none"}, "notes_on_the_results": {"notes": ["In 10²¹ V/m², Vzz comes out as −28.6 (asymmetry 0.00) at Pd. That isn't given as a value, since it's what is left of large parts that cancel, on which our codes have disagreed.", "The remaining notes are on the crystal's structure and ground state.", "In our tests on compounds of Rh, Ir, Pd, Pt or Au with oxygen or a halogen, so narrow a gap in r²SCAN was typically 45 to 65% narrower than HSE06's, which may itself be too wide."]}, "run_times": {"this_property": ["r²SCAN single point with electric field gradients (16 atoms, 144 k-points): 24 s on 4 vCPUs (Intel Xeon)."]}}